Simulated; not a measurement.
{"formula": "NbBi2", "space_group": "C2/m", "property": "optical response and colour of a metal", "method": {"name": "r²SCAN+rVV10", "program": "dft", "known_error": "In our tests on 21 metals, its reflectance near 633 nm missed the measured one by 4 percentage points in the median, but by 19 to 28 in copper, TiN and AuAl₂, and in an earlier test by 38 in VN."}, "notes": ["The spectrum is that of independent particles, without local fields or spin–orbit coupling. The free electrons' damping isn't calculated, but taken as 0.1 eV. The transitions between bands are smeared by 0.1 eV, and their lifetimes, which would smooth peaks and dips, are left out.", "A reflectance is a flat surface's at normal incidence, and the colour is that of its mirror reflection in daylight. They and ε are means over polarisations. The film is free-standing and has that mean ε, and the sunlight is AM1.5G. The sphere is far smaller than the wavelength, and a value for a range is a mean over photon energy.", "The lowest plasmon is taken as the first energy at which ε₁ rises through zero with an ε₂ under 2, or under 5 if that zero is sharp. The strongest peak of energy loss can lie far higher. Over 8 eV ε₁ often grazes zero, so the plasmon can be many eV wide, and another zero could have counted. Its energy hasn't been tested against measurement."], "values": {"unscreened_plasma_energy_of_free_electrons_eV": 1.63, "least_unscreened_plasma_energy_over_polarisations_eV": 1.41, "polarisation_of_plasmon_and_onset": "in the direction in which the crystal conducts best", "lowest_plasmon_eV": 17.18, "interband_onset_eV": null, "reflectance_percent": {"450 nm": 54, "550 nm": 55, "633 nm": 54, "650 nm": 54}, "permittivity_at_633_nm": {"ε1": 16, "ε2": 28}, "interband_ε2": {"0.5 eV": 30, "0.75 eV": 23, "1 eV": 20, "1.25 eV": 21, "1.5 eV": 27, "2 eV": 28, "3 eV": 27, "5 eV": 11}, "colour_CIELAB": {"L*": 79, "a*": 0, "b*": 0, "C*": 0}, "sunlight_absorbed_by_an_opaque_piece_percent": 46, "daylight_through_a_10_nm_film_percent": 15, "width_of_hyperbolic_range_eV": 0.0, "absorption_of_a_small_sphere_in_water_um2_per_um3": {"400 to 700 nm": 7.8, "700 to 1350 nm": 2.6}, "mean_interband_ε2_from_800_to_2500_nm": 23}, "structure": {"cell": {"a": 10.74, "b": 3.776, "c": 8.61, "beta": 120.58}, "sites": [["Nb", "4i", 0.148, 0, 0.1858], ["Bi", "4i", 0.1519, 0, 0.5393], ["Bi", "4i", 0.4064, 0, 0.1145]], "relaxed_in": "r²SCAN+rVV10", "starting_structure": "a calculated one from the Alexandria database"}, "ground_state": {"method": "r²SCAN+rVV10", "program": "dft", "energy_above_hull_meV_per_atom": 44, "magnetic_order": "none"}, "notes_on_the_results": {"notes": ["The free electrons' plasma energy is 1.63 eV (1.8 at 54° from a, 1.7 along b and 1.4 at 23° from c). The plasmon is given for light polarised in the direction in which the crystal conducts best. That polarisation's ε₁ first rises through zero at 0.19 eV, but with an ε₂ of 73 that is too damped to count as a plasmon. The lowest zero that is sharp, or has little loss, is the plasmon at 17.18 eV.", "Up to 8 eV, the mean ε₂ of the transitions between bands has a local peak of 28 at 2.0 eV. For light polarised in the direction in which the crystal conducts best, the ε₂ of the transitions between bands is already over 1 at 0.3 eV, the lowest energy that is looked at, so no onset is given. A clear window, in which it stays under 1 just above the plasmon, is looked for only where the plasmon lies under 5 eV.", "At 633 nm, by axis, ε is 9.2 + 25i nearly perpendicular to the ab plane, 19 + 18i along b and 19 + 43i at 7° from a. Depending on the polarisation, the reflectance runs from 48 to 62%, a contrast of 14 points.", "The absorption of a small sphere of it in water has no strong, clear peak between 0.5 and 5 eV, but rises to 46 μm² per μm³ by 5 eV. The sphere's plasmon needs ε₁ near −3.5 and a small ε₂.", "From 3.04 eV to 3.51 eV, ε₁ is negative for one polarisation and positive for another, and that is the widest of several such stretches. But to count as hyperbolic it has to be larger in size than ε₂ in both, and no such range is 0.05 eV wide. Within that stretch it comes nearest at 3.22 eV, where ε is −4.3 + 26i nearly perpendicular to the bc plane and 5.0 + 29i along b."]}, "run_times": {"this_property": ["r²SCAN+rVV10 single point with independent-particle optics (6 atoms, 400 k-points, 97 bands, k·p interpolation between the k-points): 1.9 min on 4 vCPUs (AMD EPYC)."]}}